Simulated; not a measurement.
{"material": "amorphous Si₅₀K₃₀B₂₀ oxide", "nominal_atomic_percent": {"B": 8.16, "K": 12.24, "O": 59.18, "Si": 20.41}, "how_its_cells_were_made": "The learned potential PET-MAD-S 1.6 cooled 6 melts of about 98 atoms (starting temperature 3900 to 4500 K) at 110 to 120 K/ps, with its pressure corrected to DFT's, to 45% of their starting temperature, and then to 300 K in a few ps. VASP, in r²SCAN+rVV10 without spin, then relaxed each glass's atoms and volume at 0 K. Springs kept the hot anions from pairing. So fast a quench leaves more disorder than a real glass has, and the composition may really crystallise or unmix.", "caution": "Some of these results are doubtful; see the notes after them.", "cell": "Number 5 of 6. One cell's values scatter about the glass's.", "atoms_in_the_cell": {"B": 8, "K": 12, "O": 58, "Si": 20}, "structure": {"method": "A learned potential's quench, last relaxed in r²SCAN+rVV10 by our DFT code.", "cubic_cell_side_angstrom": 11.756, "positions_angstrom": {"B": [[11.02, 10.59, 3.92], [10.99, 3.32, 0.84], [5.8, 11.13, 8.24], [1.18, 8.95, 3.64], [3.01, 0.5, 5.1], [5.36, 1.26, 5.03], [7.71, 10.16, 10.61], [10.77, 8.49, 11.26]], "K": [[3.61, 6.32, 2.45], [3.46, 3.95, 5.71], [10.28, 5.08, 10.25], [7.95, 11.29, 2.41], [1.69, 2.51, 8.49], [1.25, 0.52, 1.79], [5.86, 5.38, 9.31], [3.87, 3.5, 11.74], [11.31, 1.69, 4.61], [10.42, 6.81, 2.45], [4.51, 9.32, 4.75], [8.13, 1.78, 10.53]], "O": [[7.97, 6.17, 10.49], [5.58, 0.69, 8.21], [11.01, 6.87, 7.71], [10.31, 10.3, 7.75], [9.9, 7.54, 11.67], [5.4, 10.29, 9.24], [6.16, 6.83, 3.22], [6.81, 10.97, 11.27], [8.69, 5.78, 7.22], [1.77, 10.67, 11.33], [7.71, 7.28, 1.21], [10.97, 10.85, 5.29], [7.99, 0.84, 6.43], [6.11, 2.36, 5.4], [0.54, 3.76, 5.93], [8.41, 8.22, 3.49], [6.79, 7.87, 5.53], [8.87, 8.22, 8.44], [10.1, 5.17, 5.06], [11.62, 2.7, 1.98], [6.45, 10.5, 7.19], [1.46, 8.74, 9.6], [10.11, 2.9, 11.75], [6.29, 9.38, 2.43], [4.79, 6.07, 5.35], [3.0, 9.42, 7.6], [7.44, 5.38, 4.94], [0.43, 8.83, 6.45], [11.65, 4.64, 0.83], [0.29, 4.91, 3.45], [5.06, 8.95, 11.38], [9.41, 7.99, 5.9], [2.33, 8.5, 3.58], [11.71, 9.33, 3.59], [7.86, 8.88, 10.93], [2.69, 8.14, 0.07], [0.61, 6.42, 5.46], [0.94, 11.21, 7.3], [3.83, 7.61, 9.46], [0.18, 8.63, 0.19], [1.91, 7.02, 7.69], [6.84, 2.85, 7.91], [4.06, 1.39, 4.71], [8.46, 10.69, 9.57], [4.59, 6.26, 11.64], [6.0, 0.03, 4.92], [4.19, 11.52, 11.27], [3.34, 11.66, 6.36], [2.36, 4.01, 2.06], [10.53, 11.34, 3.0], [4.14, 2.97, 8.05], [2.79, 11.65, 9.02], [1.93, 0.28, 4.4], [5.72, 2.53, 10.23], [10.58, 9.31, 10.18], [8.58, 3.32, 6.04], [2.16, 1.54, 11.02], [8.08, 10.2, 5.2]], "Si": [[7.16, 11.28, 5.97], [9.45, 7.21, 7.33], [5.41, 2.3, 8.71], [11.53, 10.28, 6.68], [9.55, 9.6, 8.97], [2.61, 8.18, 8.59], [8.23, 7.37, 11.44], [0.81, 4.09, 2.13], [2.53, 10.98, 7.58], [7.35, 2.36, 6.48], [1.55, 9.08, 11.19], [2.7, 0.13, 10.65], [8.16, 8.58, 5.04], [6.19, 6.46, 4.82], [5.29, 10.44, 10.85], [11.75, 4.94, 5.05], [4.11, 7.64, 11.12], [7.04, 8.02, 2.49], [8.7, 4.92, 5.8], [0.57, 7.26, 6.82]]}}, "density": {"method": "The volume that VASP's r²SCAN+rVV10 gave after the learned potential's quench.", "known_error": "It was 4% from the measured density (root mean square) in 45 oxide glasses and dense films.", "g_per_cm3": 2.09}, "thermal_conductivity": {"method": "Calculated by the harmonic theory of Allen and Feldman, in r²SCAN+rVV10 without spin, by our plane-wave PAW DFT code. That relaxed the cell's atoms again at its volume, to 0.003 eV/Å, and found its force constants by perturbation theory, at 500 eV and Γ. They were interpolated to 4×4×4 wavevectors, with the long-ranged forces of the Born charges. A mode's diffusivity sums its couplings to the others by the heat flux, and we gave that sum's delta function a Gaussian's standard deviation of 1.4 meV, which is four spacings of the lower half of the modes. The modes have Bose–Einstein statistics, and the structure is frozen at every temperature. Anharmonicity, the long free paths of sound waves, any electrons' heat and a film's interfaces are left out.", "known_error": "It usually reads low, and it failed its check on films. For about 55 bulk oxide glasses at room temperature, it gave a median 0.8 of the measured value, and 0.65 to 1.1 for eight in ten. About a quarter of those were measured as diffusivities, which we multiplied by our own heat capacities. For 19 oxide and nitride films the median was 0.8 too, but that range was 0.5 to 1.6, and it predicted the changes between one laboratory's films no better than assuming none. In–Zn and In–Ga–Zn oxides read 0.45 to 0.75, and no oxide of Hf or Zr could be checked. Other temperatures are nearly unchecked, and the cold values can be much lower still, as Si₃N₄'s was at 100 K.", "cautions": ["Some of these results are doubtful; see the notes after them."], "at_300_k_w_per_m_k": 0.445, "along_x_y_and_z_at_300_k_w_per_m_k": [0.5, 0.462, 0.372], "by_temperature_w_per_m_k": {"100 K": 0.273, "150 K": 0.34, "200 K": 0.386, "250 K": 0.419, "300 K": 0.445, "400 K": 0.481, "500 K": 0.505, "600 K": 0.521}, "notes_on_the_results": {"cautions": ["In this cell, some interpolated modes away from Γ are imaginary, and are left out."]}}, "dielectric_response": {"method": "Perturbation theory in r²SCAN+rVV10 by our DFT code, on a shifted 2×2×2 mesh, with the ions' part from the harmonic modes at Γ. One soft mode can dominate that part in a cell.", "known_error": "These weren't themselves checked against measurements. In 356 oxide cells both constants were a median 2% above those of a method in VASP, whose static constant erred by about 25% against measured oxides. That one was 1.6 to 1.8 times too high for five of nine films with much La or Zr, and only 0.4 to 0.6 of the four highest measured constants, those of Nb₂O₅, SrTa₂O₆, LaLuO₃ and a bismuth borate.", "electronic_dielectric_constant": 2.1, "static_dielectric_constant": 5.28, "mean_born_charges_e": {"B": 1.95, "K": 1.16, "O": -1.53, "Si": 2.96}}, "notes_on_the_results": {"caution": ["In this cell, as last relaxed in r²SCAN+rVV10 by our DFT code, boron has only two neighbours within 2 Å at 1 of 8 sites. The learned potential's fast quench often leaves such atoms, which a real glass needn't have. In r²SCAN+rVV10, cells with them typically have a harmonic mode at 1,800 to 2,100 cm⁻¹, which cells without them lack."]}, "run_times": ["r²SCAN+rVV10 relaxation, perturbation theory with a field and Allen–Feldman sums in our DFT code (98 atoms): 444 s on 16 vCPUs (AMD EPYC)."]}